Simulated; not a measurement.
{"formula": "C14H10N2Se", "space_group": "C2/c", "property": "spin–orbit splittings at the band edges", "method": {"name": "r²SCAN with spin–orbit coupling", "program": "dft", "known_error": "In our tests on 11 semiconductors with no atom heavier than tellurium, r²SCAN's split-off energies were typically 5% under the measured ones (in Carrier and Wei, arXiv:cond-mat/0403409), while its gaps are usually too narrow, and its spin splittings have had only one test against measurement (Sakano et al., arXiv:1205.3005)."}, "notes": ["The bands, and so the gap, were made self-consistent with spin–orbit coupling, with no atom moved.", "The crystal has an inversion, which with time reversal keeps every level twofold, so no band's spins are split.", "Coordinates of k are in the reciprocal axes of the conventional cell.", "The remaining notes are on the crystal's structure and ground state.", "In a crystal of molecules, the gap in r²SCAN+rVV10 was typically 35 to 45% narrower than by G₀W₀ in our tests."], "values": {"r²SCAN_gap_without_the_coupling_eV": 2.9, "r²SCAN_gap_with_the_coupling_eV": 2.91, "valence_top_at": "near k = (1.08, 0, −0.1)", "conduction_bottom_at": "near k = (0.04, 0.38, 0)", "valence_spin_splitting_meV": 0, "valence_spin_splitting_coefficient_α_eV_Å": 0, "conduction_spin_splitting_meV": 0, "conduction_spin_splitting_coefficient_α_eV_Å": 0}, "structure": {"cell": {"a": 26.916, "b": 5.715, "c": 7.145, "beta": 102.81}, "sites": [["C", "8f", 0.0449, 0.1605, 0.3378], ["C", "8f", 0.0978, 0.1998, 0.4359], ["C", "8f", 0.1129, 0.4111, 0.5308], ["C", "8f", 0.1343, 0.0264, 0.4329], ["C", "8f", 0.1633, 0.447, 0.6236], ["C", "8f", 0.1848, 0.0652, 0.5229], ["C", "8f", 0.1995, 0.2744, 0.6193], ["H", "8f", 0.0849, 0.4525, 0.0327], ["H", "8f", 0.1229, 0.1352, 0.8564], ["H", "8f", 0.1741, 0.39, 0.1993], ["H", "8f", 0.213, 0.0683, 0.0157], ["H", "8f", 0.2391, 0.3033, 0.6889], ["N", "8f", 0.0246, 0.0464, 0.7973], ["Se", "4e", 0, 0.408, 0.25]], "relaxed_in": "r²SCAN+rVV10", "starting_structure": "a measured one from the Crystallography Open Database"}, "ground_state": {"method": "r²SCAN+rVV10", "program": "dft", "energy_above_hull_meV_per_atom": 239, "magnetic_order": "none"}, "notes_on_the_results": {"notes": ["Without the coupling, neither edge is a threefold level that lies clear of the other bands, so no split-off energy is given."]}, "run_times": {"this_property": ["r²SCAN single point, 2 runs (54 atoms): 6 s (25 k-points) and 21 s (80 k-points) on 16 vCPUs.", "r²SCAN single point with band energies, 2 runs (54 atoms, 25 k-points): 11 s (bands at 23 k-points) and 18 s (bands at 55 k-points) on 16 vCPUs (Intel Xeon).", "r²SCAN+SOC single point with band energies (54 atoms, 25 k-points, with a search for the band edges over many further k-points): 27 s on 16 vCPUs (Intel Xeon).", "Together these used 22 vCPU-minutes."]}}